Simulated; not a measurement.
{"formula": "C28H24O4S4", "space_group": "P-1", "property": "Bader charges", "method": {"name": "r²SCAN+rVV10, with Bader's analysis of the density", "program": "our DFT code", "known_error": "In our tests on over 100 crystals, our DFT code's and VASP's mean charges of an element differed by 0.01 e in the median, and by about 0.3 e at most, in perchlorates, where our DFT code's match a calculation with all the electrons."}, "notes": ["Sites are numbered by element in the order of the structure's list, and are given only where an element's atoms differ by 0.05 e or more.", "A Bader charge is not an oxidation state: in a salt it's usually smaller, and in an alloy it also counts how the atoms share the space.", "Our own script averages the atoms' charges, and gives any maximum of the density on a bond between two like atoms of a non-metal or metalloid to those atoms.", "The remaining notes are on the crystal's structure and ground state.", "In a crystal of molecules, the gap in r²SCAN+rVV10 was typically 35 to 45% narrower than by G₀W₀ in our tests."], "values": {"mean_charges_e": {"C": 0.07, "H": 0.1, "O": -1.18, "S": 0.13}, "charges_of_unlike_sites_e": {"C1": -0.03, "C2": -0.01, "C3": -0.15, "C4": -0.02, "C5": -0.02, "C6": -0.15, "C7": 0.58, "C8": -0.14, "C9": 0.44, "C10": -0.02, "C11": 0.62, "C12": -0.01, "C13": -0.01, "C14": -0.14, "H1": 0.06, "H2": 0.06, "H3": 0.09, "H4": 0.06, "H5": 0.05, "H6": 0.03, "H7": 0.07, "H8": 0.03, "H9": 0.03, "H10": 0.63, "H11": 0.01, "H12": 0.06, "S1": 0.16, "S2": 0.1}, "mean_basin_volumes_Å3": {"C": 10.2, "H": 6.5, "O": 13.9, "S": 26.0}}, "structure": {"cell": {"a": 8.851, "b": 8.815, "c": 9.764, "alpha": 65.81, "beta": 74.03, "gamma": 63.38}, "sites": [["C", "2i", 0.0247, 0.2083, 0.2498], ["C", "2i", 0.0455, 0.2735, 0.0932], ["C", "2i", 0.0654, 0.7165, 0.991], ["C", "2i", 0.1104, 0.8448, 0.675], ["C", "2i", 0.1583, 0.5893, 0.4165], ["C", "2i", 0.1749, 0.5473, 0.2885], ["C", "2i", 0.2049, 0.7652, 0.9154], ["C", "2i", 0.2258, 0.8297, 0.7573], ["C", "2i", 0.2817, 0.887, 0.0505], ["C", "2i", 0.281, 0.4883, 0.5165], ["C", "2i", 0.3191, 0.4033, 0.2581], ["C", "2i", 0.4215, 0.8322, 0.1414], ["C", "2i", 0.4201, 0.3421, 0.4898], ["C", "2i", 0.4393, 0.2985, 0.3625], ["H", "2i", 0.0467, 0.7023, 0.4367], ["H", "2i", 0.1133, 0.2015, 0.3121], ["H", "2i", 0.1489, 0.3185, 0.0346], ["H", "2i", 0.1307, 0.8949, 0.5527], ["H", "2i", 0.1584, 0.9061, 0.1196], ["H", "2i", 0.2709, 1.0102, 0.9537], ["H", "2i", 0.2666, 0.5223, 0.6153], ["H", "2i", 0.393, 0.9361, 0.1887], ["H", "2i", 0.4328, 0.7056, 0.2336], ["H", "2i", 0.4557, 0.2996, 0.1072], ["H", "2i", 0.4563, 0.1848, 0.9288], ["H", "2i", 0.4851, 0.7417, 0.4318], ["O", "2i", 0.3247, 0.7431, 0.9931], ["O", "2i", 0.3352, 0.3689, 0.1319], ["S", "2i", -0.0021, 0.6639, 0.186], ["S", "2i", 0.3949, 0.9035, 0.6588]], "relaxed_in": "r²SCAN+rVV10", "starting_structure": "a measured one from the Crystallography Open Database"}, "ground_state": {"method": "r²SCAN+rVV10", "program": "our DFT code", "energy_above_hull_meV_per_atom": 205, "magnetic_order": "none"}, "notes_on_the_results": {"notes": ["The basins leave out 3% of the cell, where the density is under 0.001 electrons per bohr³.", "The remaining notes are on the crystal's structure and ground state.", "Its volume ends 7% smaller than in the measured structure from which it began. The calculation leaves out thermal and zero-point expansion."]}, "run_times": {"this_property": ["Our DFT code, r²SCAN+rVV10 single point with Bader charges (60 atoms, 80 k-points): 45 s on 16 vCPUs (AMD EPYC)."]}}